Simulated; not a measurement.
{"formula": "CeYO2S", "space_group": "P3m1", "property": "refractive index and optical absorption", "method": {"name": "r²SCAN by independent particles, moved to HSE06's gap, without excitons, local fields, phonons or spin–orbit coupling", "program": "dft", "known_error": "We have no test on magnets, and in our tests on 54 other crystals with direct gaps over 1.2 eV, it missed the refractive index measured below the gap by 3% on average."}, "notes": ["Spin–orbit coupling, which is left out, splits a partly filled f shell, and may change the gap and this spectrum markedly.", "The onsets share the error of HSE06's gap. We have no test on such magnets, and in our tests on 44 magnetic insulators of 3d metals HSE06 missed the measured gap by 0.7 eV on average.", "The remaining notes are on the crystal's structure and ground state.", "r²SCAN leaves the 4f electron of trivalent Ce at the Fermi level, which can make an insulator a metal. A partly filled 4f shell has several states in r²SCAN, and a calculation can end in one that is up to 0.1 eV per atom above the lowest.", "Beside the open 4f shell of trivalent Ce, Eu or Yb, the gap in r²SCAN usually opens at the 4f levels, and was 4 to 8 times too narrow in our tests on five oxides.", "r²SCAN can choose the wrong magnetic order, or give one to a crystal that really has none."], "caution": "Some of these results are doubtful; see the notes after them.", "values": {"refractive_index_at_long_wavelengths": 2.13, "electronic_permittivity": 4.53, "refractive_index_at_589_nm": 2.22, "refractive_index_at_589_nm_by_polarisation": {"across c": 2.24, "along c": 2.18}, "birefringence_at_long_wavelengths": 0.023, "birefringence_at_589_nm": 0.06, "abbe_number": null, "onset_of_direct_absorption_at_1_per_μm_eV": 2.7, "onset_above_band_gap_eV": 0.03, "onset_of_direct_absorption_at_10_per_μm_eV": 2.78, "direct_absorption_at_589_nm_per_μm": 0, "efficiency_of_an_ideal_solar_cell_0.5_μm_thick_by_direct_absorption_percent": 8.4}, "structure": {"cell": {"a": 3.897, "c": 6.74}, "sites": [["Ce", "1a", 0, 0, 0], ["Y", "1b", "1/3", "2/3", 0.4357], ["O", "1a", 0, 0, 0.3562], ["O", "1b", "1/3", "2/3", 0.0993], ["S", "1c", "2/3", "1/3", 0.7093]], "relaxed_in": "r²SCAN", "starting_structure": "a calculated one from the Open Quantum Materials Database"}, "ground_state": {"method": "r²SCAN", "program": "dft", "energy_above_hull_meV_per_atom": 22, "magnetic_order": "ferromagnetic", "kind_of_order_is_decided_in_this_method": false}, "notes_on_the_results": {"notes": ["Every transition is moved up by 2.21 eV, which makes the least direct gap 2.70 eV, as in HSE06. The band gap in HSE06 is 2.67 eV, and without phonons nothing is absorbed between the two.", "The transition across r²SCAN's least direct gap, at K, is weak: its Kane energy 2|p|²/m is 0.08 eV, as a mean over polarisations (0.12 across c and 0.00 along c). No transition at that point up to 3.0 eV higher has a mean Kane energy of 1 eV. But absorption is strong just above that gap, so the transition across the least direct gap doesn't describe the edge.", "Some polarisation reaches 1 per μm at 2.70 eV, and at 2.78 eV all of them do, a spread of 0.09 eV. By axis, it is first reached at 2.70 eV across c and 2.78 eV along c.", "Up to 10 eV, the mean ε₂, smoothed by 0.1 eV, has peaks of 2.3 at 2.9 eV, 0.51 at 3.8 eV, 0.50 at 4.5 eV and 3.6 at 6.7 eV.", "The mean index rises by 0.1645 from 656 to 486 nm, for an Abbe number of 7.5, which doesn't count, since the crystal absorbs at or near those wavelengths.", "Sunlight (AM1.5G) offers 4.3 mA/cm² above the band gap of 2.67 eV, of which a film 500 nm thick on a mirror, with no reflection at its front, absorbs 3.8. With only the radiative loss of a perfect absorber with that gap, a film's efficiency would be 8.4%. That is as uncertain as the absorption near the edge.", "The shift exceeds the gap that it corrects, so the strength of the absorption near the edge is uncertain. Where that absorption is strong, the index is uncertain too, even at long wavelengths. In a magnet one shift for all transitions is crude, and those within an ion's own shell, which colour many such crystals, are missing. r²SCAN misplaces the f levels of Ce, so the transitions from or to them are unreliable.", "The remaining notes are on the crystal's structure and ground state.", "The magnetic order is undecided, since the lowest states are too close to rank with confidence.", "The gap depends on the order: in r²SCAN and on the same k-points, another state, with opposed spins and no net moment, has a gap that is 0.07 eV wider."]}, "run_times": {"this_property": ["HSE06 single point with band energies (5 atoms, 81 k-points, bands at 4 k-points, spin-polarised): 62 s on 16 vCPUs (Intel Xeon).", "r²SCAN single point with independent-particle optics, 2 runs (5 atoms, 576 k-points, spin-polarised): 1.7 min (1 k-point for the optics, 24 empty bands) and 15 min (36 empty bands, k·p interpolation between the k-points) on 4 vCPUs (Intel Xeon).", "Together these used 83 vCPU-minutes."]}}